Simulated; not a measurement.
{"formula": "ZrVSi", "space_group": "P4/nmm", "property": "phonon-limited electrical resistivity", "method": {"name": "An attempt at harmonic phonons and their coupling to each spin's electrons by linear response in PBEsol, without spin–orbit coupling", "program": "dft", "known_error": "It leaves out magnons and disorder of the spins, and in our tests it gave 0.24 to 0.79 times the measured resistivities of seven magnets that are ordered at 300 K, and Fe's current a polarisation of 21%, against 77% measured in a film (arXiv:2412.20531)."}, "notes": ["It's in PBEsol since the DFT code's linear response in r²SCAN doesn't take magnets."], "caution": "The crystal's structure or ground state is in some doubt; see the notes after the results.", "values": {"resistivity_300K_microohm_cm": null}, "structure": {"origin_choice": 2, "cell": {"a": 3.678, "c": 7.233}, "sites": [["Zr", "2c", 0.25, 0.25, 0.3591], ["V", "2a", 0.75, 0.25, 0], ["Si", "2c", 0.25, 0.25, 0.756]], "relaxed_in": "r²SCAN", "starting_structure": "a measured one from the Crystallography Open Database"}, "ground_state": {"method": "r²SCAN", "program": "dft", "energy_above_hull_meV_per_atom": 0, "magnetic_order": "antiferromagnetic", "kind_of_order_is_decided_in_this_method": false}, "notes_on_the_results": {"notes": ["No value is given. PBEsol loses its moments, so the response would be of another state than the ground state's. Either state may be the real one.", "The remaining notes are on the crystal's structure and ground state.", "The magnetic order is undecided, since the lowest states are too close to rank with confidence. Only some starts reach its moments, and DFT often gives such a metal moments that the real one lacks, so this one's may not be real."]}, "run_times": {"this_property": ["PBEsol single point, 3 runs (12 atoms): from 8 s (50 k-points, spin-polarised) to 25 s (484 k-points, spin-polarised) on 4 vCPUs (AMD EPYC), summing to 45 s.", "PBEsol relaxation (12 atoms, 196 k-points, 6 steps): 14 s on 4 vCPUs (AMD EPYC).", "Together these used 3.9 vCPU-minutes."]}}